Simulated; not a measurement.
{"formula": "CuAuS4", "space_group": "P2/c", "property": "relaxed structure and formation energy", "method": {"name": "r²SCAN", "program": "dft", "known_error": "On compounds other than oxides and halides in our tests, it missed measured formation enthalpies by 0.06 eV per atom and volumes by 1.6% on average. Its competing phases and elements may have used any of our builds. Put on one zero, their energies agreed within 0.13 meV per atom in nine of ten, but about one magnetic run in fifty ended in another state."}, "notes": ["A learned potential took the relaxation's first steps, and DFT finished it. No distortion of lower symmetry was looked for, except any that an order of spins or orbitals brings, so the crystal may be unstable against one.", "The values with spin–orbit coupling rest on a further run, with no atom moved. All the others leave it out.", "The hull is built from a list of measured and predicted phases of these elements, in the same method. Most of those were relaxed by a learned potential and then loosely by DFT, which in a few left the potential's cell as it was.", "In our tests the cohesive energies of 22 transition metals missed by 0.4 eV per atom on average, and a compound carries its elements' errors in proportion.", "A label such as S1 counts that element's sites, in the structure's order.", "The formation energy is relative to fcc Cu, fcc Au and orthorhombic S₈.", "r²SCAN puts Cu's and Ag's filled d levels too high, so such a compound's gap is typically 0.6 to 1.1 eV too narrow, and can close."], "caution": "Some of these results are doubtful; see the notes after them.", "structure": {"cell": {"a": 7.634, "b": 4.256, "c": 8.41, "beta": 123.22}, "sites": [["Cu", "2e", 0, 0.0489, 0.25], ["Au", "2b", 0.5, 0.5, 0], ["S", "4g", 0.1952, 0.3904, 0.1919], ["S", "4g", 0.2803, 0.1353, 0.0341]], "relaxed_in": "r²SCAN", "before_relaxation": {"source": "a calculated one from the Alexandria database", "space_group": "P2/c", "cell": {"a": 7.689, "b": 4.351, "c": 8.437, "beta": 123.25}, "sites": [["Cu", "2e", 0, 0.0424, 0.25], ["Au", "2b", 0.5, 0.5, 0], ["S", "4g", 0.1929, 0.3854, 0.1907], ["S", "4g", 0.2805, 0.1373, 0.0345]]}}, "values": {"formation_energy_eV_per_atom": -0.103, "energy_above_hull_meV_per_atom": 37, "cohesive_energy_eV_per_atom": 3.29, "band_gap_eV": 0.17, "gap_is_direct": false, "least_direct_gap_eV": 0.52, "density_g_per_cm3": 5.65, "volume_Å3_per_atom": 19.05, "magnetic_order": "none", "formation_energy_with_spin_orbit_eV_per_atom": -0.108, "band_gap_with_spin_orbit_eV": 0.19, "least_direct_gap_with_spin_orbit_eV": 0.53, "dimensions_of_bonding": 3, "is_polar": false, "nearest_neighbours_Å": {"S–S": 2.08, "Cu–S": 2.3, "Au–S": 2.4}, "neighbours": {"Cu": "4 S (2 at 2.30 and 2 at 2.32 Å) [CuS₄, with angles of 95, 102, 110 and 140°]", "Au": "6 S (2 at 2.40, 2 at 2.41 and 2 at 3.28 Å) [AuS₄ square, angles 86 to 94°; 2 more S at 3.51 Å]", "S1": "1 S at 2.08 Å, 1 Cu at 2.32 Å and 1 Au at 2.40 Å", "S2": "1 S at 2.08 Å, 1 Cu at 2.30 Å and 2 Au at 2.41 and 3.28 Å"}, "shortest_distances_of_other_pairs_Å": {"Cu–Au": 3.73}, "lowest_mixture_of_other_formulas": [{"formula": "AuS", "space_group": "C2/m", "share_of_atoms": 0.333, "formation_energy_eV_per_atom": -0.127, "structure_is_by_analogy": true}, {"formula": "CuS", "space_group": "R-3m", "share_of_atoms": 0.333, "formation_energy_eV_per_atom": -0.293, "structure_is_from": "our own calculations"}, {"formula": "S", "share_of_atoms": 0.333}], "energy_above_that_mixture_meV_per_atom": 37}, "notes_on_the_results": {"notes": ["With a gap as narrow as this crystal's, r²SCAN can put the wrong valley lowest, as it does in Ge.", "Through its 4 S, Cu shares edges with 2 Au, and corners with 2 Au. Through its 6 S, Au shares edges with 2 Cu and 2 Au, and corners with 2 Cu.", "The CuS in the mixture lies 8 meV per atom below a measured form, which is in space group P6_3/mmc (COD 9009723).", "Another structure of this formula, one built by analogy with a form of CuAuSe₄, in space group P2_1/m, lies 1 meV per atom above the crystal, which counts as a tie, and its volume is about 3% larger.", "No moments survive from a start with parallel spins.", "The band gap is indirect, from a point near k = (0.01, 0.5, 0.43) to the zone-boundary point k = (0, 0.5, 0). The least direct gap lies at the zone-boundary point k = (0, 0.5, 0). Here k is in the reciprocal axes of the conventional cell."]}, "run_times": {"relaxation_and_ground_state": ["The learned potential PET-MAD, first guess at the structure, which DFT may not use (12 atoms): 13 s on 4 vCPUs (AMD EPYC).", "r²SCAN single point, 6 runs (12 atoms): from 7 s (54 k-points, light settings) to 17 s (168 k-points) on 4 vCPUs (AMD EPYC), summing to 73 s.", "r²SCAN relaxation (12 atoms, 105 k-points, 6 steps): 10 s on 16 vCPUs (AMD EPYC).", "r²SCAN single point with band energies (12 atoms, 96 k-points, bands at 193 k-points): 14 s on 16 vCPUs (AMD EPYC).", "r²SCAN single point with band energies, 2 runs (12 atoms, 96 k-points): 19 s (bands at 44 k-points) and 19 s (bands at 35 k-points) on 4 vCPUs (AMD EPYC).", "r²SCAN+SOC single point with band energies (12 atoms, 54 k-points, bands at 15 k-points): 11 s on 16 vCPUs (AMD EPYC).", "Together these used 18 vCPU-minutes."]}}